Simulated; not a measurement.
{"formula": "CdGaSbS", "space_group": "R3m", "property": "point defect", "of": {"defect": "F on S's site"}, "method": {"name": "r²SCAN+rVV10 supercell at one k-point, searched from several starting structures in PBEsol, corrected for its size, and set against HSE06's band edges", "program": "VASP 6.6.1, with our DFT code for the band edges and the permittivity, and pydefect 0.10.1 for the correction", "known_error": "Twenty donors' levels were 0.15 eV from measured ones on average, but the seven deeper than 0.1 eV were 0.4 off and the worst 1.4; formation energies were 0.5 eV off for Schottky and Frenkel pairs, nearly all in halides, and a like calculation of neutral oxygen vacancies was 0.8 eV off."}, "notes": ["Charges from +1 to −1 were calculated, in a supercell of 48 atoms whose images lie 11.2 Å apart. There, at one mean-value k-point, away from Γ, VASP relaxed 13 defect structures with PBEsol, and then, with r²SCAN+rVV10, the best at each charge that the defect held. A relaxation stops, often at its first step in the second functional, once it is predicted to gain under 4 meV more in the first or 8 meV in the second, and that gain is counted. One that runs out of steps may have up to 50 meV left. The size correction (after Kumagai and Oba) uses a static permittivity of 11.7 to 12.4 by axis.", "F₂ is taken as no richer than at 1000 K and 1 bar, and all else is at 0 K.", "Only the nearest neighbours are listed, so longer bonds may be left out.", "The remaining notes are on the crystal's structure and ground state.", "Without spin–orbit coupling, a narrow gap in r²SCAN+rVV10 of a compound of Sb, Te, Hg or Tl can be too wide as well as too narrow.", "With spin–orbit coupling a gap in r²SCAN+rVV10 is usually too narrow, so it needn't be nearer the real one than the gap without."], "structure": {"cell": {"a": 4.239, "c": 20.65}, "sites": [["Cd", "3a", 0, 0, 0], ["Ga", "3a", 0, 0, 0.489], ["Sb", "3a", 0, 0, 0.8655], ["S", "3a", 0, 0, 0.3762]], "relaxed_in": "r²SCAN+rVV10", "starting_structure": "a calculated one, made by putting other elements into a structure from the Materials Project or the Crystallography Open Database and relaxing it with the learned potential PET-OMat"}, "values": {"host_band_gap_eV": 0.91, "stable_charges": [1, -1], "transition_levels": [{"charges": "+1/-1", "above_valence_band_eV": 0.49, "below_conduction_band_eV": 0.42}], "formation_energy_with_fermi_level_at_valence_band_top_eV": {"+1": 0.89, "-1": 1.87}, "formation_energy_with_fermi_level_in_mid_gap_eV": 1.35, "growth_for_these_energies": {"favours_the_defect": "most", "chemical_potentials_from_elements_at_0_K_eV": {"F": -3.84, "S": -1.57}, "in_equilibrium_with": ["the phases into which the crystal would decompose, in its place", "elemental Cd", "solid CdS from the Materials Project", "solid GaSb from the Materials Project", "solid CdSb from the Materials Project", "solid GaF₃ from the Materials Project"]}}, "ground_state": {"method": "r²SCAN+rVV10", "program": "our DFT code", "energy_above_hull_meV_per_atom": 14, "magnetic_order": "none"}, "repeats": [{"of": "the study of a defect", "report": ["With r²SCAN+rVV10, our DFT code recomputed the charge states that are stable or nearly so, on VASP's structures, with its own PAW files and elemental energies. The conditions of growth, the permittivity and HSE06's shift of the band edges weren't recomputed. Our DFT code's orbitals weren't examined, so VASP's runs decide which states count, and which of them move with a band edge. VASP's values are in brackets. Counting from the valence-band top, it has (+1/−1) at 0.52 eV (0.49 eV). The defect's formation energy in mid-gap is 1.46 eV (1.35 eV)."], "run_times": {"this_calculation": ["Our DFT code, r²SCAN+rVV10 single point, 4 runs (48 atoms, 1 k-point): from 36 s to 92 s (spin-polarised) on 4 vCPUs (Intel Xeon), summing to 3.5 min.", "pydefect, finite-size charge corrections, 2 runs: 2 s each on 4 vCPUs (AMD EPYC).", "Our DFT code, r²SCAN+rVV10 single point with band energies, 2 runs (4 atoms, 196 k-points): 9 s (bands at 4 k-points) and 11 s (bands at 26 k-points) on 4 vCPUs (Intel Xeon).", "Together these used 16 vCPU-minutes."]}}], "notes_on_the_results": {"notes": ["Aligned by the mean electrostatic potential, HSE06's valence-band top lies 0.17 eV below r²SCAN+rVV10's, and its conduction-band bottom 0.23 eV above r²SCAN+rVV10's, whose gap is 0.50 eV with the supercell's settings. These values leave out spin–orbit coupling, which narrows the ground state's gap by 0.20 eV. Unless it is said below, a deep level stays put while those edges move, so its depth changes by that edge's shift.", "The level (+1/−1) takes more than one electron at once (negative U), and there the charge 0 lies 0.41 eV higher by a hydrogen-like estimate.", "At a charge of +1, it has 1 Ga at 1.94 Å and 2 Cd at 2.66 Å, where S had 1 Ga at 2.33 Å and 3 Cd at 2.60 Å (of which 1 Cd is now 3.59 Å away), and lies 0.5 Å off the site. At a charge of −1, it has 1 Ga at 2.27 Å and 2 Cd at 2.29 Å, where S had 1 Ga at 2.33 Å and 3 Cd at 2.60 Å (of which 1 Cd is now 3.25 Å away), and lies 1.2 Å off the site, and one Ga atom has moved 0.8 Å towards the defect's site.", "These energies put the crystal 14 meV per atom above its competing phases of other formulas, which is within the functional's error, so it is taken as level with them, which narrows the chemical potentials' range or fixes them."]}, "run_times": {"this_property": ["Our DFT code, r²SCAN single point, 2 runs (4 atoms): 6 s (108 k-points) and 8 s (392 k-points) on 4 vCPUs (AMD EPYC).", "Our DFT code, r²SCAN single point with band energies, 4 runs (4 atoms): from 5 s (196 k-points, bands at 4 k-points) to 13 s (242 k-points, bands at 150 k-points) on 4 vCPUs (AMD EPYC), summing to 32 s.", "Our DFT code, HSE06 single point with band energies (4 atoms, 196 k-points, bands at 1 k-point): 36 s on 16 vCPUs (AMD EPYC).", "Our DFT code, r²SCAN DFPT Γ-point phonons, permittivity and Born charges with their ground state (4 atoms, 392 k-points, further k-points of its own for the field's response): 1.7 min on 4 vCPUs (AMD EPYC).", "pydefect, finite-size charge corrections, 11 runs: 2 s each on 4 vCPUs (AMD EPYC), summing to 22 s.", "Its runs, timed or not, include those on the perfect crystal, and any on an element, but not those behind its hull of competing phases."]}}